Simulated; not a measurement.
{"formula": "Cu2Au7Ga2", "space_group": "C2/m", "property": "Mössbauer parameters", "of": {"nucleus": "197Au"}, "method": {"name": "r²SCAN", "program": "dft", "known_error": "Those of linear gold(I) were 11 to 38% too small, and those of square-planar gold(III) up to 1.9 mm/s off, most of all where the measured one is near zero."}, "notes": ["Spin–orbit coupling is left out, which can move the gradients at and beside Au. In our tests it moved some heavy elements' by next to nothing, and Bi's in Bi₂Se₃ by over half."], "caution": "Some of these results are doubtful; see the notes after them.", "structure": {"cell": {"a": 7.801, "b": 8.527, "c": 5.862, "beta": 109.18}, "sites": [["Cu", "4g", 0, 0.2449, 0], ["Au", "2c", 0, 0, 0.5], ["Au", "4i", 0.3941, 0, 0.719], ["Au", "8j", 0.1733, 0.2852, 0.6872], ["Ga", "4i", 0.1811, 0, 0.9899]], "relaxed_in": "r²SCAN", "starting_structure": "a calculated one from the Alexandria database"}, "values": {"sites": {"Au1": {"isomer_shift_mm_per_s": null, "quadrupole_splitting_mm_per_s": 2.26, "Vzz_1e21_V_per_m2": 21.3, "asymmetry": 0.09, "Vzz_axis": "at 49° to its shortest bond (to Ga)"}, "Au2": {"isomer_shift_mm_per_s": null, "quadrupole_splitting_mm_per_s": 1.2, "Vzz_1e21_V_per_m2": 10.6, "asymmetry": 0.64, "Vzz_axis": "along c"}, "Au3": {"isomer_shift_mm_per_s": null, "quadrupole_splitting_mm_per_s": 0.84, "Vzz_1e21_V_per_m2": 7.65, "asymmetry": 0.45, "Vzz_axis": "at 79° to its shortest bond (to Ga)"}}}, "ground_state": {"method": "r²SCAN", "program": "dft", "energy_above_hull_meV_per_atom": 85, "magnetic_order": "none"}, "notes_on_the_results": {"notes": ["The parameters are for atoms at rest. Velocities are for the γ ray of 77.3 keV. The splitting has the sign of eQVzz, for the ground level's tabulated quadrupole moment Q of +547 mb (Stone, IAEA, INDC(NDS)-0833, 2021). A site's number counts its element's sites in the structure's order.", "At Au1 the isomer shift comes out as +0.78 mm/s.", "At Au2 the isomer shift comes out as +0.72 mm/s.", "At Au2, a coarser mesh of k-points changes the quadrupole splitting by 0.07 mm/s.", "At Au3 the isomer shift comes out as +1.19 mm/s.", "At Au3, a coarser mesh of k-points changes the quadrupole splitting by 0.06 mm/s.", "By Löwdin's projections in the DFT code, Au1's d orbitals hold 9.74 electrons, and dxy + dx²−y² − (dxz + dyz)/2 − dz² is −0.04, with z along the axis of Vzz; Au2's d orbitals hold 9.73 electrons, and dxy + dx²−y² − (dxz + dyz)/2 − dz² is +0.01, with z along the axis of Vzz; Au3's d orbitals hold 9.72 electrons, and dxy + dx²−y² − (dxz + dyz)/2 − dz² is −0.02, with z along the axis of Vzz. These counts move charge from anions to cations, so they compare only between sites with like neighbours, and to about 0.03 electron. A positive imbalance makes Vzz more positive, but uneven p orbitals, which aren't counted, often outweigh it.", "The isomer shift is against a source in Pt, from the density at the nucleus by a straight line that is fitted to the measured shifts of 12 sites. It misses those by nearly a fifth of their range, so the shift isn't given as a value."]}, "run_times": {"this_property": ["r²SCAN single point with electric field gradients (11 atoms, 1,152 k-points): 33 s on 16 vCPUs (Intel Xeon).", "r²SCAN single point with electric field gradients on a coarser k-mesh as a check (11 atoms, 486 k-points): 58 s on 4 vCPUs (Intel Xeon).", "r²SCAN single point (11 atoms, 504 k-points): 15 s on 16 vCPUs (AMD EPYC).", "Together these used 17 vCPU-minutes."]}}